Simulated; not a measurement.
{"formula": "TiTa2Ir3", "space_group": "Cmmm", "property": "plasma frequency and Fermi velocity", "method": {"name": "r²SCAN", "program": "The DFT code and BoltzTraP2 26.3.1", "known_error": "In our tests on 28 metals, its plasma frequencies missed the measured ones by 13% in the median and were mostly too high, most of all in the magnets Fe and FeSn, at 1.7 and 2.6 times the measured."}, "notes": ["BoltzTraP2 interpolated the bands from 3678 irreducible k-points. The sums over the Fermi surface are at 300 K, without spin–orbit coupling. The plasma frequency is Drude's, unscreened. All electrons are taken to have one mean free path λ, which isn't calculated. Correlations that make electrons heavier are left out."], "structure": {"cell": {"a": 4.095, "b": 12.273, "c": 7.422}, "sites": [["Ti", "4i", 0, 0.3304, 0], ["Ta", "2a", 0, 0, 0], ["Ta", "2d", 0, 0, 0.5], ["Ta", "4j", 0, 0.3339, 0.5], ["Ir", "4l", 0, 0.5, 0.2375], ["Ir", "8n", 0, 0.167, 0.2379]], "relaxed_in": "r²SCAN", "starting_structure": "a calculated one from the Alexandria database"}, "values": {"plasma_frequency_eV": 5.57, "rms_fermi_velocity_1e5_m_per_s": 5.28, "resistivity_times_mean_free_path_1e-16_ohm_m2": 9.26, "lowest_plasma_frequency_eV": 4.29, "highest_plasma_frequency_eV": 6.15, "resistivity_times_mean_free_path_along_best_axis_1e-16_ohm_m2": 7.65, "resistivity_times_mean_free_path_along_worst_axis_1e-16_ohm_m2": 15.5}, "ground_state": {"method": "r²SCAN", "program": "dft", "energy_above_hull_meV_per_atom": 26, "magnetic_order": "none"}, "notes_on_the_results": {"notes": ["The plasma frequency is 6.15 eV along a, 6.06 along b and 4.29 along c, with a root mean square of 5.57. On their own k-mesh, these sums have 0.66 states per eV and atom at the Fermi level.", "The resistivity times λ is 7.65 × 10⁻¹⁶ Ω m² along a, 7.76 along b and 15.5 along c, with a harmonic mean of 9.26."]}, "run_times": {"this_property": ["r²SCAN single point with band energies, 13 runs (12 atoms, 240 k-points): from 10 s (bands at 83 k-points) to 37 s (bands at 920 k-points) on 16 vCPUs (AMD EPYC), summing to 5.3 min.", "BoltzTraP2, band interpolation and Boltzmann transport, 4 runs (12 atoms): from 6 s (12 bands, 83 irreducible k-points) to 25 s (13 bands, 1,326 irreducible k-points) on 4 vCPUs (AMD EPYC), summing to 56 s.", "BoltzTraP2, band interpolation and Boltzmann transport (12 atoms, 13 bands, 3,678 irreducible k-points): 55 s on 32 vCPUs (AMD EPYC).", "Together these used 2.0 vCPU-hours."]}}